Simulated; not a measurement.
{"formula": "Sr2(Se2O5)(SeO3)", "space_group": "P-1", "property": "spin–orbit splittings at the band edges", "method": {"name": "r²SCAN with spin–orbit coupling", "program": "dft", "known_error": "In our tests on 11 semiconductors with no atom heavier than tellurium, r²SCAN's split-off energies were typically 5% under the measured ones (in Carrier and Wei, arXiv:cond-mat/0403409), while its gaps are usually too narrow, and its spin splittings have had only one test against measurement (Sakano et al., arXiv:1205.3005)."}, "notes": ["The bands, and so the gap, were made self-consistent with spin–orbit coupling, with no atom moved.", "The crystal has an inversion, which with time reversal keeps every level twofold, so no band's spins are split.", "Coordinates of k are in the reciprocal axes of the conventional cell.", "The remaining notes are on the crystal's structure and ground state.", "The gap in r²SCAN is typically 20 to 30% too narrow, by our tests."], "structure": {"cell": {"a": 5.728, "b": 8.623, "c": 9.164, "alpha": 93.7, "beta": 96.01, "gamma": 99.6}, "sites": [["Sr", "2i", 0.198, 0.329, 0.0341], ["Sr", "2i", 0.26, 0.5448, 0.6506], ["Se", "2i", 0.2006, 0.1726, 0.4141], ["Se", "2i", 0.2916, 0.9415, 0.8188], ["Se", "2i", 0.3341, 0.6853, 0.2425], ["O", "2i", 0.0251, 0.9737, 0.694], ["O", "2i", 0.043, 0.3055, 0.4743], ["O", "2i", 0.0595, 0.5757, 0.1817], ["O", "2i", 0.2004, 0.7576, 0.8633], ["O", "2i", 0.2598, 0.0606, 0.9601], ["O", "2i", 0.3463, 0.259, 0.2833], ["O", "2i", 0.41, 0.6264, 0.4103], ["O", "2i", 0.4939, 0.417, 0.8565]], "relaxed_in": "r²SCAN", "starting_structure": "a guess, made by putting other elements into another crystal's structure, and relaxing or resizing it with learned potentials"}, "values": {"r²SCAN_gap_without_the_coupling_eV": 3.96, "r²SCAN_gap_with_the_coupling_eV": 3.96, "valence_top_at": "near k = (0.25, 0.17, 0.42)", "conduction_bottom_at": "near k = (−0.08, 0.25, 0.08)", "valence_spin_splitting_meV": 0, "valence_spin_splitting_coefficient_α_eV_Å": 0, "conduction_spin_splitting_meV": 0, "conduction_spin_splitting_coefficient_α_eV_Å": 0}, "ground_state": {"method": "r²SCAN", "program": "dft", "energy_above_hull_meV_per_atom": 3, "magnetic_order": "none"}, "notes_on_the_results": {"notes": ["Without the coupling, neither edge is a threefold level that lies clear of the other bands, so no split-off energy is given."]}, "run_times": {"this_property": ["r²SCAN+SOC single point with band energies (26 atoms, 24 k-points, with a search for the band edges over many further k-points): 40 s on 16 vCPUs (AMD EPYC)."]}}